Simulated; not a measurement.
{"formula": "NaLiNi(PO4)F", "space_group": "P2_1/c", "property": "orbital make-up of the electronic states", "method": {"name": "r²SCAN+U (U = 2.4 eV on Ni), with Löwdin's projections of the states", "program": "our DFT code", "known_error": "In our tests on eleven compounds of Cr to Ni, VASP's U, which acts on other orbitals than our DFT code's, gave the d states 1 to 9 points more of the valence edge, in one made the lowest empty state another band's, and moved the d states' centre up by up to 0.4 eV and the anion's p down by up to 0.6 in the five where those were compared, while another choice of orbitals often changes a share by 10 to 60% of itself."}, "notes": ["Our DFT code projects the states on free atoms' orbitals, made orthogonal by Löwdin's method, and our own script averages over energy, so counts and shares are approximate.", "A shell's centre is the mean energy of the middle 80% of its filled states, over all its element's atoms, and its marks are the means around their 10% and 90% points. Its count includes its share of the bonds, so a formally empty shell has one too.", "What a shell has below the lowest energy that is counted, as in the 2s bands of N, O and F, is left out, so its count can be short.", "Energies are from the valence-band top, and states are counted down to −12 eV. A shell may have gaps between its marks, so its centre is a mean and needn't be a level. Weight in a distant band can pull a mark far out, and the centre too.", "The U lowers the filled states of the shell that it acts on and raises the empty ones, so these figures depend on its size.", "The shares of the highest filled and the lowest empty state are means over any states that are degenerate with them. Those within 0.3 eV can differ, since a flatter band nearby can outweigh that state.", "The rest of the states lies in shells that aren't named, such as most elements' outer s, or in no orbital, as between the atoms. Most metals' empty p shells aren't projected on, so their neighbours' counts and shares take in part of that weight.", "The remaining notes are on the crystal's structure and ground state.", "In our tests on oxides of divalent Mn or Ni, the gap in r²SCAN with a U was mostly too narrow, by up to 1.8 eV.", "r²SCAN+U can choose the wrong magnetic order, or give one to a crystal that really has none."], "caution": "The crystal's structure or ground state is in some doubt; see the notes after the results.", "structure": {"cell": {"a": 6.782, "b": 11.174, "c": 5.011, "beta": 89.68}, "sites": [["Na", "4e", 0.0123, 0.1658, 0.2466], ["Li", "4e", 0.2386, 0.08, 0.7347], ["Ni", "4e", 0.4799, 0.1722, 0.266], ["P", "4e", 0.2561, 0.5817, 0.7263], ["O", "4e", 0.0433, 0.6244, 0.7633], ["O", "4e", 0.2826, 0.0417, 0.359], ["O", "4e", 0.3043, 0.5731, 0.4239], ["O", "4e", 0.3968, 0.6714, 0.8637], ["F", "4e", 0.29, 0.2118, 0.9622]], "relaxed_in": "r²SCAN+U (U = 2.4 eV on Ni)", "starting_structure": "a measured one from the Crystallography Open Database"}, "values": {"filled_shells": {"Ni 3d": {"electrons_per_atom": 8.2, "centre_eV": -2.28, "lower_mark_eV": -5.2, "upper_mark_eV": -0.7}, "P 3p": {"electrons_per_atom": 1.1, "centre_eV": -5.21, "lower_mark_eV": -6.3, "upper_mark_eV": -2.7}, "O 2p": {"electrons_per_atom": 5.1, "centre_eV": -2.98, "lower_mark_eV": -6.4, "upper_mark_eV": -0.6}, "F 2p": {"electrons_per_atom": 5.8, "centre_eV": -3.67, "lower_mark_eV": -5.4, "upper_mark_eV": -1.8}}, "shares_within_0.3_eV_of_the_valence_band_top_percent": {"O 2p": 72, "Ni 3d": 22, "F 2p": 4, "the rest": 2}, "shares_within_0.3_eV_of_the_conduction_band_bottom_percent": {"Ni 3d": 87, "O 2p": 6, "F 2p": 3, "P 3p": 1, "the rest": 3}, "shares_of_the_highest_filled_state_percent": {"O 2p": 77, "Ni 3d": 18, "F 2p": 4, "the rest": 1}, "shares_of_the_lowest_empty_state_percent": {"Ni 3d": 89, "F 2p": 4, "O 2p": 3, "P 3p": 1, "the rest": 3}, "other_spins_edge_below_the_valence_band_top_eV": 0.29, "other_spins_edge_above_the_conduction_band_bottom_eV": 0.87, "top_and_bottom_have_opposite_spins": true}, "ground_state": {"method": "r²SCAN+U", "program": "our DFT code", "energy_above_hull_meV_per_atom": 0, "magnetic_order": "ferromagnetic", "kind_of_order_is_decided_in_this_method": false}, "notes_on_the_results": {"notes": ["The remaining notes are on the crystal's structure and ground state.", "The magnetic order is undecided, since the lowest states are too close to rank with confidence.", "The gap depends on the order: in r²SCAN+U and on the same k-points, another state, with opposed spins and no net moment, has a gap that is 0.07 eV wider."]}, "run_times": {"this_property": ["Our DFT code, r²SCAN+U single point with density of states (36 atoms, 60 k-points, 440-point k-mesh for the density of states, spin-polarised): 2.3 min on 16 vCPUs (AMD EPYC)."]}}